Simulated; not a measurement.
{"step": "BHOC(CH3)(CHC(CH3)(O))* → acac* + BH*", "abbreviations": {"acac": "acetylacetonate, C5H7O2"}, "face": "Pt(111)", "about": "Part of a network of reactions for the thermal atomic layer deposition of Pt on itself. The slab was cut from the crystal at rev-vdW-DF2's lattice (a = 3.954 Å), and is 6.8 Å thick, with its lowest 50% of atoms held. In rev-vdW-DF2's tests of this slab with Cl, CO and an adatom, a finer k-mesh than the energies' moved an energy of adsorption by up to 0.02 eV (1.5%), a wider cell (where the site was the same) by 0.03 eV (1.7%), and more held layers by 0.04 eV (2.7%), where the percentages are of those energies' mean size.", "method": "Plane-wave PAW DFT in our DFT code. rev-vdW-DF2 made the structures and vibrations, from starts that learned potentials proposed, and r²SCAN+rVV10, optB88-vdW and RPBE are single points on those structures. optB88-vdW is close kin to rev-vdW-DF2, so their agreement shows little, and RPBE has no dispersion, so it binds large fragments too weakly. A star marks what is adsorbed. Each fragment is alone in its cell on a clean face, where a film that grows is crowded and rough. Energies are electronic, with no zero-point energy unless they say so. The slab is Pt76, with its lowest 38 atoms held, in a cell of 1.29 nm² by 25 Å, with a dipole correction. Its k-mesh is 2×2 shifted for structures and 3×3 shifted for energies, which are extrapolated from a Gaussian smearing of 0.2 eV. Each energy had a search for lower electronic states. rev-vdW-DF2's also tested for a magnet, and the other methods have spin only where it found one. Wavenumbers are with the slab held still, so by the reduced mass the stretch of a bond to one of its atoms is too low, by up to about half where that atom is much the lighter. Reactants and products are each at their lowest found, and apart, from runs that aren't among those timed here. Atoms count as bonded within 1.22 times the sum of their covalent radii plus 0.1 Å, and hollows of different stacking aren't told apart.", "search": "The learned potential PET-MAD began 18 scans and 40 guesses with the bonds half made, and refined the lowest, which it also tried at 24 other places. Another learned potential climbed from 32 copies of the lowest tops. DFT tried 4 of the lowest paths, and a lower one may exist. Moves between sites and conformers are taken to be faster than the step. One calculator jumped between all these structures, which is the likely cause of any warning on its trajectory's energy.", "known_errors": ["Against 15 barriers of small molecules on Ru, Rh, Ir and NiAl, derived from measurements (three are those of functionals that match molecular beams, one of them RPBE), the mean absolute error was 0.41 eV (46% of the mean size) in rev-vdW-DF2, 0.50 (55%) in r²SCAN+rVV10, 0.35 (39%) in optB88-vdW and 0.16 (18%) in RPBE. On average rev-vdW-DF2 put the 7 from the gas 0.56 eV (77%) too low, the 5 splittings on the surface 0.29 eV (31%) too low and the 3 recombinations 0.28 eV (22%) too high. In rev-vdW-DF2, 29 differences between them of over 0.2 eV (0.87 on average) were 58% off, and 86% had the right sign. So rev-vdW-DF2 missed our pass mark (0.2 eV and 25%, with differences under 50% off and 85% right in sign). RPBE met it. Trends between faces are barely tested. No measured case had a halogen, a precursor or a large ligand, or was on Mo or a silicide.", "A random 162 steps were searched again on PET-MAD alone, about three times as hard and from another seed. In rev-vdW-DF2 its top was over 0.1 eV lower (about 14% of a typical barrier) in 24, and that much higher in 11. Only 10 of the lower ones were converged saddles that lead to the products, and those were at most 0.5 eV lower.", "As a test of the program alone, VASP made r²SCAN+rVV10 single points on the same structures for 1099 steps of smaller fragments without spin. Its barriers differed from our DFT code's by a mean 0.004 eV (0.6% of their mean size), and by at most 0.03."], "outcome": "The top is a saddle that was converged on DFT's forces, with a negative curvature along its mode. DFT relaxations from its two sides gave the structures before and after it. Those could stop at 0.05 eV/Å, so either may be a shelf and no true minimum.", "top_above_the_reactants_eV": {"rev-vdW-DF2": 1.07, "r²SCAN+rVV10": 1.05, "optB88-vdW": 1.09, "RPBE": 1.02, "range": "0.07 eV, 7% of their mean size (0.04 eV without RPBE)"}, "reaction_energy_eV": {"rev-vdW-DF2": 0.52, "r²SCAN+rVV10": 0.43, "optB88-vdW": 0.55, "RPBE": 0.37, "range": "0.18 eV, 39% of their mean size (0.12 eV without RPBE)", "signs": "agree"}, "rates": {"about": "By transition-state theory, at kT/h over the highest in free energy of the top and the two sides, with no tunnelling, diffusion or count of equivalent paths. Where two fragments meet, a constant is per site, and is to be multiplied by both coverages. The adsorbate's atoms vibrate harmonically on a rigid slab, with imaginary modes and those under 50 cm⁻¹ raised to that, which understates the entropy of what is loosely bound.", "°C": [200, 300, 400], "forward": {"rev-vdW-DF2_zero_point_change_to_the_top_eV": -0.05, "rev-vdW-DF2_prefactor_over_the_top_at_300_°C_per_s": "6.1e+12", "log10_rate_constant_per_s": {"rev-vdW-DF2": [1.9, 3.8, 5.2], "r²SCAN+rVV10": [2.1, 4.0, 5.3], "optB88-vdW": [1.6, 3.6, 5.0], "RPBE": [2.4, 4.3, 5.6], "range": [0.8, 0.7, 0.6], "range_without_RPBE": [0.5, 0.4, 0.3]}}, "backward": {"rev-vdW-DF2_zero_point_change_to_the_top_eV": -0.01, "rev-vdW-DF2_prefactor_over_the_top_at_300_°C_per_s": "5.6e+12", "log10_rate_constant_per_s": {"rev-vdW-DF2": [6.9, 7.9, 8.7], "r²SCAN+rVV10": [6.2, 7.4, 8.2], "optB88-vdW": [7.0, 8.0, 8.8], "RPBE": [5.9, 7.1, 8.0], "range": [1.1, 0.9, 0.8], "range_without_RPBE": [0.8, 0.6, 0.6]}}}, "in_rev-vdW-DF2": {"apart": {"BHOC(CH3)(CHC(CH3)(O))*": "B to 2 Pt; C to 1 Pt (×2); O to 1 Pt", "BH*": "B to 3 Pt", "acac*": "O to 1 Pt (×2); C to 1 Pt (×2)"}, "along_the_path": {"before": {"eV_against_the_top_on_the_structures_mesh": -1.06, "parting_B1–O3_Å": 1.38, "bonded": "B to 2 Pt; C to 1 Pt (×2); O to 1 Pt"}, "top": {"eV_against_the_top_on_the_structures_mesh": 0.0, "parting_B1–O3_Å": 2.2, "bonded": "B to 2 Pt; O to 1 Pt (×2); C to 1 Pt (×2)"}, "after": {"eV_against_the_top_on_the_structures_mesh": -0.47, "parting_B1–O3_Å": 3.26, "bonded": "B to 3 Pt; O to 1 Pt (×2); C to 1 Pt (×2)"}}, "at_the_top": {"bonds_to_the_slab_Å": {"B1–Pt(s)": [2.02, 2.05], "O3–Pt(s)": [2.1], "C4–Pt(s)": [2.17], "C9–Pt(s)": [2.1], "O16–Pt(s)": [2.16]}, "own_bonds_Å": {"B1–H2": 1.2, "O3–C4": 1.37, "C4–C5": 1.52, "C4–C9": 1.54, "C9–C11": 1.48, "C11–C12": 1.5, "C11–O16": 1.25}, "bader_charge_e": 0.23, "bader_charges_e": {"B1": 1.16, "O3": -0.96, "C4": 0.54, "C5": 0.02, "C9": -0.07, "C11": 0.84, "C12": 0.01, "O16": -1.04}, "work_function_eV": {"clean": 5.95, "with_it": 4.86}, "d_band_centre_of_the_bonded_atoms_when_clean_eV": -2.18, "largest_move_of_a_slab_atom_Å": 0.17, "wavenumbers_cm-1": "212i 44 104 121 131 147 203 208 227 251 279 321 379 414 466 514 553 572 587 612 650 723 758 892 909 953 971 991 1022 1106 1111 1168 1286 1332 1339 1399 1412 1413 1424 1518 2580 2908 2938 2970 2995 3005 3042 3062", "structure_Å": "B1 0.00 0.00 1.58; H2 -0.25 0.03 2.75; O3 2.15 -0.21 2.00; C4 2.81 -1.40 2.05; C5 2.24 -2.34 3.10; H6 1.17 -2.50 2.93; H7 2.37 -1.88 4.10; H8 2.74 -3.32 3.09; C9 4.32 -1.11 2.08; H10 4.47 -0.15 2.60; C11 5.17 -2.17 2.67; C12 5.91 -1.86 3.94; H13 6.45 -2.74 4.29; H14 6.62 -1.04 3.73; H15 5.21 -1.49 4.71; O16 5.30 -3.32 2.18; Pt(s) -0.06 -1.35 0.08; Pt(s) -0.32 1.46 0.17; Pt(s) 2.26 0.43 0.01; Pt(s) 2.56 -2.38 0.13; Pt(s) 4.86 -0.77 0.08; Pt(s) 5.12 -3.58 0.05"}}, "run_times": ["a search for a fragment's poses with the learned potential PET-MAD (92 atoms): 588 s on 16 vCPUs (AMD EPYC).", "a search for a step's saddles with the learned potential PET-MAD (92 atoms): 3,340 s on 16 vCPUs (Intel Xeon).", "rev-vdW-DF2 search for a saddle and its ends in our DFT code, with the learned potential PET-MAD choosing the steps, 2 runs (92 atoms): 694 to 3,830 s each on 16 vCPUs (AMD EPYC, Intel Xeon).", "rev-vdW-DF2 relaxation of a slab in our DFT code (76 atoms): 85 s on 16 vCPUs (Intel Xeon).", "rev-vdW-DF2 single point on a slab in our DFT code, with a search for lower electronic states, 3 runs (76 to 92 atoms): 26 to 617 s each on 16 vCPUs (AMD EPYC, Intel Xeon).", "r²SCAN+rVV10 single point on a slab in our DFT code, with a search for lower electronic states, 2 runs (76 to 92 atoms): 201 to 789 s each on 16 vCPUs (AMD EPYC, Intel Xeon).", "optB88-vdW single point on a slab in our DFT code, with a search for lower electronic states, 2 runs (76 to 92 atoms): 106 to 108 s each on 16 vCPUs (AMD EPYC, Intel Xeon).", "RPBE single point on a slab in our DFT code, with a search for lower electronic states, 2 runs (76 to 92 atoms): 88 to 96 s each on 16 vCPUs (Intel Xeon).", "searches for saddles and their ends with a learned potential, and not DFT (92 atoms): 34 s on one shared H100.", "rev-vdW-DF2 force constants of an adsorbate by finite differences in our DFT code, 3 runs (92 atoms): 708 to 2,744 s each on 16 vCPUs (AMD EPYC, Intel Xeon)."]}